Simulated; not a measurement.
{"formula": "BiB3O6", "space_group": "C2", "property": "refractive index and optical absorption", "method": {"name": "r²SCAN by independent particles, moved to HSE06's gap, without excitons, local fields, phonons or spin–orbit coupling", "program": "dft", "known_error": "In our tests on 54 crystals with direct gaps over 1.2 eV, it missed the refractive index measured below the gap by 3% on average, while Abbe numbers were about a quarter too high, and absorption near the edge was often only half the measured."}, "notes": ["If p, d or f levels of Bi form a band edge, spin–orbit coupling mixes them, which can brighten a weak or forbidden transition, though not one that parity forbids, and can shrink the spread between polarisations.", "The onsets share the error of HSE06's gap. In our tests on 56 compounds of Tl, Pb or Bi, HSE06 without spin–orbit coupling missed the measured gap by 0.5 eV on average, and was usually too wide.", "Coordinates of k are in the reciprocal axes of the conventional cell.", "The remaining notes are on the crystal's structure and ground state.", "A real form can lie above another if it is made at high pressure or temperature. DFT can also misrank two forms, as r²SCAN puts rutile above anatase, and hcp Co above bcc.", "With spin–orbit coupling a gap in r²SCAN is usually too narrow, so it needn't be nearer the real one than the gap without."], "caution": "Some of these results are doubtful; see the notes after them.", "structure": {"cell": {"a": 7.089, "b": 5.08, "c": 6.546, "beta": 105.25}, "sites": [["Bi", "2a", 0, 0, 0], ["B", "2b", 0, 0.7147, 0.5], ["B", "4c", 0.2485, 0.5587, 0.3051], ["O", "4c", 0.0928, 0.8896, 0.6829], ["O", "4c", 0.1478, 0.549, 0.452], ["O", "4c", 0.2084, 0.7035, 0.1227]], "relaxed_in": "r²SCAN", "starting_structure": "a calculated one from the Materials Project"}, "values": {"refractive_index_at_long_wavelengths": 1.8, "electronic_permittivity": 3.25, "refractive_index_at_589_nm": 1.83, "refractive_index_at_589_nm_by_polarisation": {"at 4° from b": 1.78, "at 52° from a": 1.8, "at 37° from c": 1.91}, "birefringence_at_long_wavelengths": 0.12, "birefringence_at_589_nm": 0.128, "abbe_number": 42, "onset_of_direct_absorption_at_1_per_μm_eV": 5.85, "onset_above_band_gap_eV": 0.56, "onset_of_direct_absorption_at_10_per_μm_eV": 6.0, "direct_absorption_at_589_nm_per_μm": 0, "efficiency_of_an_ideal_solar_cell_0.5_μm_thick_by_direct_absorption_percent": 0.0}, "measured": ["The measured electronic permittivity is 2.9, along b, at 300 K, by infrared reflectivity, on a single crystal (Gössling et al., arXiv:cond-mat/0505556, 2005). In this crystal's measurements, a, b and c should be those of about 7.12, 4.99 and 6.51 Å. They haven't been renamed to suit the calculated cell, which may name its axes otherwise, as may the papers.", "Measured: electronic permittivity 2.9 (monoclinic, single crystal, along b, 300 K, polarized IR reflectivity).", "Measured: electronic permittivity 3.3 (monoclinic, single crystal, along c, 300 K, polarized IR reflectivity).", "Measured: refractive index 1.757 (single crystal, at 1064 nm, least principal value, 298 K).", "Measured: refractive index 1.7585 (single crystal, least principal value).", "Measured: refractive index 1.784 (single crystal, at 1064 nm, middle principal value, 298 K)."], "ground_state": {"method": "r²SCAN", "program": "dft", "energy_above_hull_meV_per_atom": 12, "magnetic_order": "none"}, "notes_on_the_results": {"notes": ["Every transition is moved up by 0.89 eV, which makes the least direct gap 5.85 eV, as in HSE06. The band gap in HSE06 is 5.29 eV, and without phonons nothing is absorbed between the two.", "The transition across r²SCAN's least direct gap, at the zone-boundary point k = (0, 0, 0.5), is weak: its Kane energy 2|p|²/m is 0.68 eV, as a mean over polarisations. The first transition at that point whose mean Kane energy is 1 eV or more lies 0.16 eV higher.", "Some polarisation reaches 1 per μm at 5.85 eV, and at 6.15 eV all of them do, a spread of 0.30 eV. The first polarisation lies perpendicular to the bc plane and the last along b, 90° apart.", "Up to 13 eV, the mean ε₂, smoothed by 0.1 eV, has 5 peaks, of which the lowest in energy and the most prominent are 4.3 at 7.1 eV, 3.7 at 8.0 eV, 3.5 at 8.5 eV and 3.4 at 10.4 eV.", "Spin–orbit coupling, which is left out, narrows the least direct gap by 0.71 eV, and may move the onsets by as much.", "The remaining notes are on the crystal's structure and ground state.", "The crystal's relaxation began in space group P1 with 10 atoms in the primitive cell, and ended within 0.03 Å of the higher symmetry of space group C2.", "The crystal lies 12 meV per atom above another structure of this formula, one from the Materials Project in space group Pca2_1.", "Without spin–orbit coupling, a wide gap in r²SCAN of an oxide of Bi is typically within about 10% of the measured edge of absorption."]}, "run_times": {"this_property": ["HSE06 single point with band energies (10 atoms, 60 k-points, bands at 8 k-points): 14 s on 16 vCPUs (AMD EPYC).", "r²SCAN single point with independent-particle optics (10 atoms, 168 k-points, 84-point k-mesh for the optics, 57 bands, k·p interpolation between the k-points): 20 s on 4 vCPUs (AMD EPYC).", "r²SCAN single point with independent-particle optics (10 atoms, 168 k-points, 1 k-point for the optics, 18 empty bands): 14 s on 4 vCPUs (AMD EPYC).", "Together these used 6.0 vCPU-minutes."]}}